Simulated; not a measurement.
{"material": "Al0.75Sc0.25N with Zr on 18.8% of the cation sites and compensating vacancies on 6.25% of the cation sites, stress-free", "wanted": "its permittivity, stiffness and piezoelectric constants", "series": ["Wurtzites with 9 Zr on cation sites and 3 cation vacancies, in a cell of 48 formula units, stress-free: the host changes", "Al0.75Sc0.25N with 9 X on cation sites and 3 cation vacancies, in a cell of 48 formula units, stress-free: the element X changes", "Al0.75Sc0.25N with 3n Zr on cation sites and n cation vacancies, in a cell of 48 formula units, stress-free: the number n changes"], "method": "Plane-wave PAW DFT in our DFT code, at 0 K, in a neutral periodic cell of 48 formula units, Al24Sc12Zr9N48, with a smooth cutoff centred at 570 eV (510 in HSE06). Structures were searched with the learned potential PET-MAD, and relaxed on the forces of r²SCAN+rVV10. The cations are in one fixed quasi-random arrangement. Vacancies and guest anions are on the lowest sites that a search of the stress-free phase found. The cell's a and c are relaxed, and it keeps its hexagonal shape. Values in r²SCAN, PBEsol, LDA and HSE06 are each relaxed again in that functional, on its own lattice. Gaps are between the last filled and the first empty level on four k-points that include Γ, after a search for lower electronic states. Optical permittivities and Born charges are by perturbation theory, on k-points that our DFT code refines. The ions' harmonic response, the stiffness and the Berry phases are by finite differences on the k-point (¼, ¼, ¼), and in HSE06 on those four points.", "definitions": "Permittivities are relative and at fixed strain, stiffnesses are at fixed field, and piezoelectric constants are the proper ones. All are those of one domain, with no part from moving walls, hopping defects or a change of phase. Axis 3 is c, from a cation to the anion that it bonds along c, and the tensors are averaged about it. d33f = e33/C33 and e31f = e31 − e33·C13/C33 are a clamped film's, kt² = e33²/(e33² + ε₀·ε33·C33), and the sound speed is the longitudinal one at open circuit. The effective polar frequency is that at which one vibration with all the Born charges' strength would give the ions' part of the permittivity. The shifts are means along axis 3, for a field or a strain along it, and linearity is tested only there. Coordinations are Hoppe's effective ones.", "known_errors": ["Mean errors of r²SCAN+rVV10 against measurements at room temperature, with marks that were set beforehand: undoped wurtzites' stiffness, 5% on 15 values (mark 10%); undoped wurtzites' piezoelectric constants, 17% on 6 values (mark 20%); undoped wurtzites' static permittivity, 8% on 5 values (mark 15%); AlScN's stiffness, 5% on 14 values (mark 10%) and 8% on 6 changes with doping (mark 50%); AlScN's piezoelectric constants e, 10% on 11 values (mark 20%) and 22% on 2 changes with doping (mark 50%); AlScN's piezoelectric constants d, 13% on 7 values (mark 30%); d33 in wurtzite alloys other than AlScN, 57% on 4 values (mark 30%), which misses; their gain in d33, 37% on 6 changes with doping (mark 50%); AlN alloys' coupling, 36% on 7 values (mark 30%) and 65% on 2 changes with doping (mark 50%), which misses; AlN alloys' sound speed, 6% on 5 values (mark 7%) and 20% on 3 changes with doping (mark 50%); AlN alloys' static permittivity, 19% on 8 values (mark 20%); wurtzites' optical permittivity, 12% on 11 values (mark 10%) and 37% on 5 changes with doping (mark 50%), which misses.", "For AlN and its alloys alone, the sizes were off by these amounts: static permittivity −35 to +15% (9 values); constants e −13 to +24% (14 values); constants d −22 to +28% (9 values); coupling −4 to +94% (7 values); stiffness −16 to +14% (19 values); optical permittivity −6 to −3% (3 values).", "Most alloys' measured values are films' or resonators', and laboratories differ by up to about half, so that error may not all be the method's. Strained films, GaN's piezoelectric constants and hosts other than AlN, GaN and ZnO weren't checked against measurements.", "Against denser k-meshes, in three alloys, the semilocal permittivities, stiffnesses and e33 moved by 0.2% at most, and the shears' e by under 2%.", "In 8 polar cells VASP, along our DFT code's patterns of shifts, differed on average by 12.6% in the ions' part of ε33, 1.2% in e33 and 0.3% in C33.", "In 12 nitride alloys, the standard deviation between two or three quasi-random arrangements was 0 to 8% in e33, 1 to 12% in d33f and 0 to 5% in ε33."], "phases": {"wurtzite": {"static_permittivity_33": {"r²SCAN+rVV10": 26.96, "r²SCAN": 27.17, "PBEsol": 31.75, "LDA": 31.69, "HSE06": 27.66}, "static_permittivity_11": {"r²SCAN+rVV10": 10.96, "r²SCAN": 11.0, "PBEsol": 11.71, "LDA": 11.56, "HSE06": 10.69}, "optical_permittivity_33": {"r²SCAN+rVV10": 5.95, "r²SCAN": 5.9, "PBEsol": 6.68, "LDA": 6.66, "HSE06": 5.56}, "optical_permittivity_11": {"r²SCAN+rVV10": 5.58, "r²SCAN": 5.55, "PBEsol": 6.13, "LDA": 6.11, "HSE06": 5.24}, "e33_C_per_m2": {"r²SCAN+rVV10": 3.55, "r²SCAN": 3.82, "PBEsol": 3.82, "LDA": 3.99, "HSE06": 3.63}, "e31_C_per_m2": {"r²SCAN+rVV10": -0.78, "r²SCAN": -0.73, "PBEsol": -0.87, "LDA": -0.93, "HSE06": -0.75}, "e15_C_per_m2": {"r²SCAN+rVV10": -0.08, "r²SCAN": -0.07, "PBEsol": -0.08, "LDA": -0.08, "HSE06": -0.07}, "d33_pm_per_V": {"r²SCAN+rVV10": 43.9, "r²SCAN": 58.3, "PBEsol": 60.9, "LDA": 63.9, "HSE06": 45.8}, "d31_pm_per_V": {"r²SCAN+rVV10": -15.2, "r²SCAN": -19.5, "PBEsol": -21.3, "LDA": -22.5, "HSE06": -15.7}, "d15_pm_per_V": {"r²SCAN+rVV10": -0.7, "r²SCAN": -0.7, "PBEsol": -0.7, "LDA": -0.7, "HSE06": -0.6}, "d33f_pm_per_V": {"r²SCAN+rVV10": 20.72, "r²SCAN": 25.2, "PBEsol": 24.77, "LDA": 24.93, "HSE06": 21.43}, "e31f_C_per_m2": {"r²SCAN+rVV10": -3.48, "r²SCAN": -3.98, "PBEsol": -4.1, "LDA": -4.39, "HSE06": -3.57}, "thickness_coupling_kt2_percent": {"r²SCAN+rVV10": 23.5, "r²SCAN": 28.6, "PBEsol": 25.2, "LDA": 26.2, "HSE06": 24.1}, "C33_GPa": {"r²SCAN+rVV10": 171, "r²SCAN": 152, "PBEsol": 154, "LDA": 160, "HSE06": 169}, "C11_GPa": {"r²SCAN+rVV10": 266, "r²SCAN": 265, "PBEsol": 254, "LDA": 265, "HSE06": 270}, "C12_GPa": {"r²SCAN+rVV10": 164, "r²SCAN": 159, "PBEsol": 161, "LDA": 171, "HSE06": 162}, "C13_GPa": {"r²SCAN+rVV10": 131, "r²SCAN": 129, "PBEsol": 131, "LDA": 139, "HSE06": 131}, "C44_GPa": {"r²SCAN+rVV10": 115, "r²SCAN": 114, "PBEsol": 112, "LDA": 117, "HSE06": 119}, "sound_speed_along_c_km_per_s": {"r²SCAN+rVV10": 7.57, "r²SCAN": 7.39, "PBEsol": 7.23, "LDA": 7.34, "HSE06": 7.55}, "gap_eV": {"r²SCAN+rVV10": 2.24, "r²SCAN": 2.31, "PBEsol": 1.71, "LDA": 1.64, "HSE06": 3.0}, "lattice_constants_A": {"r²SCAN+rVV10": [3.424, 4.675], "r²SCAN": [3.425, 4.702], "PBEsol": [3.441, 4.597], "LDA": [3.419, 4.546], "HSE06": [3.429, 4.657]}, "what_explains_them_in_r²SCAN+rVV10": {"c_over_a": 1.366, "mean_u": 0.4459, "least_and_most_buckling_of_a_column_A": [0.0, 0.45], "volume_per_cation_site_A3": 23.73, "density_g_per_cm3": 3.907, "by_element": {"Al": {"coordination": 3.9, "bond_A": 1.918, "bader_charge_e": 2.49, "born_charge_11_33_e": [2.71, 2.96], "shift_against_N_pm_per_MV_per_cm": 0.77, "shift_against_N_pm_per_percent_of_strain": 1.86}, "Zr": {"coordination": 4.5, "bond_A": 2.11, "bader_charge_e": 2.32, "born_charge_11_33_e": [4.08, 4.64], "shift_against_N_pm_per_MV_per_cm": 0.95, "shift_against_N_pm_per_percent_of_strain": 1.24}, "Sc": {"coordination": 4.3, "bond_A": 2.11, "bader_charge_e": 1.89, "born_charge_11_33_e": [3.12, 3.52], "shift_against_N_pm_per_MV_per_cm": 0.92, "shift_against_N_pm_per_percent_of_strain": 1.86}, "N": {"coordination": 3.6, "bond_A": 1.986, "bader_charge_e": -2.16, "born_charge_11_33_e": [-2.9, -3.23]}}, "largest_shear_stress_that_the_held_shape_leaves_GPa": 1.1, "vacancies'_and_guest_anions'_sites": [{"what": "cation vacancy", "bonded_sites": ["N", "N", "N", "N"], "nearest_dopant_A": 3.1, "nearest_vacancy_A": 5.7}, {"what": "cation vacancy", "bonded_sites": ["N", "N", "N", "N"], "nearest_dopant_A": 3.1, "nearest_vacancy_A": 5.7}, {"what": "cation vacancy", "bonded_sites": ["N", "N", "N", "N"], "nearest_dopant_A": 3.1, "nearest_vacancy_A": 5.7}], "effective_polar_frequency_11_33_per_cm": [575, 321], "ions'_part_of_the_permittivity_33": {"linear": 21.02, "between fields of ±1 MV/cm": 21.11}, "with_the_ions_clamped": {"e33_C_per_m2": -0.17, "C33_GPa": 346}, "ions'_part_of_e33_C_per_m2": {"linear": 3.72, "between strains of ±0.5%": 3.74}}}}, "changes": {"from": "AlN with Sc on 25% of the cation sites, stress-free", "the wurtzite phase's static permittivity along c": {"r²SCAN+rVV10": 14.99, "r²SCAN": 15.19, "PBEsol": 18.95, "LDA": 19.11, "HSE06": 15.8, "methods_agree_on_the_sign": "yes"}, "the wurtzite phase's e33, in C/m²": {"r²SCAN+rVV10": 1.3, "r²SCAN": 1.65, "PBEsol": 1.46, "LDA": 1.5, "HSE06": 1.36, "methods_agree_on_the_sign": "yes"}, "the wurtzite phase's d33 with its plane clamped, in pm/V": {"r²SCAN+rVV10": 11.66, "r²SCAN": 16.54, "PBEsol": 14.22, "LDA": 14.09, "HSE06": 12.23, "methods_agree_on_the_sign": "yes"}, "the wurtzite phase's thickness coupling kt², in %": {"r²SCAN+rVV10": 7.4, "r²SCAN": 13.6, "PBEsol": 7.2, "LDA": 6.7, "HSE06": 7.5, "methods_agree_on_the_sign": "yes"}, "the wurtzite phase's C33, in GPa": {"r²SCAN+rVV10": -77, "r²SCAN": -99, "PBEsol": -70, "LDA": -70, "HSE06": -77, "methods_agree_on_the_sign": "yes"}}, "r²SCAN+rVV10_structure_of_the_wurtzite_phase": {"cell_A": [[10.272, 0.0, 0.0], [0.0, 11.861, 0.0], [0.0, 0.0, 9.351]], "fractional_positions": {"Al": "0.0039 0.0103 0.0120; 0.1655 0.2532 0.0329; 0.9958 0.1503 0.2548; 0.9962 0.0001 0.5140; 0.0044 0.1622 0.7667; 0.0128 0.4831 0.0265; 0.1557 0.9211 0.2636; 0.0136 0.4993 0.4387; 0.1575 0.7523 0.5166; 0.9959 0.6722 0.7849; 0.1546 0.9220 0.7554; 0.3378 0.1613 0.2604; 0.5085 0.4110 0.2786; 0.5028 0.2458 0.4991; 0.3344 0.4962 0.0318; 0.4934 0.7493 0.0123; 0.4932 0.9184 0.2539; 0.4932 0.7569 0.5085; 0.4915 0.9139 0.7657; 0.8453 0.2446 0.0148; 0.6668 0.1652 0.2572; 0.8454 0.2397 0.5004; 0.8389 0.9189 0.2218; 0.8476 0.9148 0.7884", "Zr": "0.1589 0.2549 0.4664; 0.1659 0.4217 0.7398; 0.9926 0.6745 0.2095; 0.6702 0.9918 0.4870; 0.6766 0.1619 0.7469; 0.8487 0.4217 0.7133; 0.6655 0.4957 0.9907; 0.8457 0.7540 0.4865; 0.6724 0.6823 0.7530", "Sc": "0.1692 0.7582 0.9831; 0.3230 0.0030 0.0012; 0.4946 0.2556 0.9990; 0.3249 0.9901 0.4938; 0.3242 0.1648 0.7404; 0.5060 0.4222 0.7102; 0.3293 0.6782 0.2432; 0.3315 0.5044 0.4672; 0.3296 0.6712 0.7430; 0.6643 0.9972 0.0036; 0.8287 0.4028 0.2597; 0.6565 0.6651 0.2539", "N": "0.0021 0.9974 0.2120; 0.1654 0.2192 0.2322; 0.9895 0.1512 0.4570; 0.1601 0.4221 0.4946; 0.9942 0.0037 0.7173; 0.1489 0.2438 0.7009; 0.0062 0.1708 0.9705; 0.1738 0.4106 0.9782; 0.9906 0.4997 0.2307; 0.1613 0.7730 0.2043; 0.0179 0.6602 0.4528; 0.1435 0.9103 0.4696; 0.0040 0.5234 0.7234; 0.1479 0.7607 0.7291; 0.0161 0.6433 0.9836; 0.1505 0.9328 0.9547; 0.3291 0.9991 0.2356; 0.5032 0.2433 0.2309; 0.3433 0.1668 0.4733; 0.4930 0.3986 0.4789; 0.3286 0.9874 0.7238; 0.5048 0.2437 0.7157; 0.3186 0.1758 0.9683; 0.4853 0.4226 0.9555; 0.3651 0.5055 0.2335; 0.4974 0.7669 0.2142; 0.3259 0.6909 0.4802; 0.4973 0.9097 0.4591; 0.3335 0.5052 0.7016; 0.4966 0.7640 0.7132; 0.3392 0.6600 0.9807; 0.4911 0.9059 0.9667; 0.6597 0.0023 0.2336; 0.8335 0.2252 0.2177; 0.6719 0.1710 0.4742; 0.8721 0.3957 0.4815; 0.6677 0.9827 0.7292; 0.8514 0.2381 0.7072; 0.6796 0.1742 0.9669; 0.8546 0.4014 0.9755; 0.6594 0.4859 0.2163; 0.8257 0.7622 0.2486; 0.6597 0.6932 0.4868; 0.8471 0.9273 0.4524; 0.6815 0.5082 0.7491; 0.8537 0.7636 0.7246; 0.6446 0.6674 0.9758; 0.8450 0.9375 0.9865"}}, "run_times": ["one phase's search with PET-MAD, and its r²SCAN+rVV10 relaxations in our DFT code, 2 runs (93 atoms): 603 to 2,449 s each on 8 vCPUs (AMD EPYC).", "r²SCAN+rVV10 relaxations and responses to fields and strains, for 1 phase, in our DFT code (93 atoms): 944 s on 16 vCPUs (AMD EPYC).", "the phases relaxed again in r²SCAN, in our DFT code, with steps from PET-MAD (93 atoms): 75 s on 8 vCPUs (AMD EPYC).", "r²SCAN relaxations and responses to fields and strains, for 1 phase, in our DFT code (93 atoms): 728 s on 16 vCPUs (AMD EPYC).", "the phases relaxed again in PBEsol, in our DFT code, with steps from PET-MAD (93 atoms): 63 s on 8 vCPUs (AMD EPYC).", "PBEsol relaxations and responses to fields and strains, for 1 phase, in our DFT code (93 atoms): 586 s on 16 vCPUs (AMD EPYC).", "the phases relaxed again in LDA, in our DFT code, with steps from PET-MAD (93 atoms): 70 s on 8 vCPUs (AMD EPYC).", "LDA relaxations and responses to fields and strains, for 1 phase, in our DFT code (93 atoms): 516 s on 16 vCPUs (AMD EPYC).", "HSE06 relaxations and responses to fields and strains, for 1 phase, in our DFT code (93 atoms): 164 s on one H200."]}